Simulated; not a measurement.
{"formula": "Pd3Si", "space_group": "Pnma", "property": "dilute substitutional solute", "of": {"solute": "P"}, "method": {"name": "r²SCAN supercell, relaxed in a fixed cell and corrected for its strain", "program": "dft", "known_error": "In pure non-magnetic metals, plain r²SCAN missed 22 measured heats of solution by 0.13 eV on average and up to 0.5, 32 changes of volume by 0.6 Å³ and up to 3.8, with transition metals' the worst, and 18 bindings with a vacancy by 0.07 eV and up to 0.2, and all three heats at saturation were 0.3 to 0.7 eV too high; no compound was checked."}, "notes": ["One atom of P took the place of one of Si or Pd in a supercell of 64 atoms that repeats every 10.6 Å, and the atoms were relaxed in the fixed cell. Each of three unlike sites was calculated.", "An element's sites are numbered in the order in which the structure lists them."], "caution": "The crystal's structure or ground state is in some doubt; see the notes after the results.", "values": {"replaces": "Si", "heat_of_solution_from_its_element_eV": -1.95, "chemical_potential_of_the_replaced_atom_for_that_heat_from_its_element_eV": -2.33, "heat_of_solution_at_saturation_eV": -0.01, "change_of_volume_Å3_per_solute_atom": 0.6}, "structure": {"cell": {"a": 5.829, "b": 7.549, "c": 5.276}, "sites": [["Pd", "4c", 0.0055, 0.25, 0.0973], ["Pd", "8d", 0.1777, 0.0525, 0.6759], ["Si", "4c", 0.393, 0.25, 0.9692]], "relaxed_in": "r²SCAN", "starting_structure": "a calculated one from the Materials Project"}, "ground_state": {"method": "r²SCAN", "program": "dft", "energy_above_hull_meV_per_atom": 0, "magnetic_order": "none"}, "notes_on_the_results": {"notes": ["Its heat of solution on Si is −1.95 eV, counted from black P (space group Cmce; measured enthalpies usually start from red P or else from white P, which lies higher), so dissolving it gives off heat. That is for the growth of the host that favours the solute most, with a chemical potential, counted from the element at 0 K, of −2.33 eV for Si, in equilibrium with solid Pd₉Si₂ from the Materials Project. The heat would be 1.41 eV on Pd1 and 1.71 eV on Pd2, in the growth that favours each. So those differences needn't be site preferences. The P prefers the site of Si to that of Pd1 by 3.70 eV where the host is grown poorest in Si, and the site of Si to that of Pd1 by 2.31 eV where it is poorest in Pd. At saturation the heat on Si is −0.01 eV, with chemical potentials, counted from the elements at 0 K, of −0.89 eV for P and −1.28 eV for Si, in equilibrium with solid Pd₃P from the Materials Project. With little or no cost even then, it may dissolve far beyond the dilute limit, or form a compound that isn't listed.", "With the P on Si, relaxing moves the nearest atoms: 8 Pd by 0.02 Å inwards on average. The P ends 0.04 Å off the site, and as nearest neighbours has 8 Pd at 2.31 to 2.56 Å. By the cell's stress and the host's bulk modulus, each atom of P would swell the crystal by 0.6 Å³, or 4% of a mean atom's volume. This state has no moments, and no run started with one on the solute.", "On Pd1 the P would change the volume by +2.0 Å³, and has 6 Pd at 2.44 to 2.76 Å and 3 Si at 2.47 to 2.84 Å. On Pd2 it would change the volume by +3.4 Å³, ends 0.67 Å off the site, and has 6 Pd at 2.38 to 2.79 Å and 3 Si at 2.62 to 2.81 Å.", "No site between the atoms was calculated. Each cell was relaxed again after the P had been pushed 0.3 Å off its place, so that no symmetry could hold it. That gained no more than 0.02 eV. A lower form may still have been missed. Zero-point motion and the entropy of vibrations are left out.", "The remaining notes are on the crystal's structure and ground state.", "Learned potentials relaxed some other structures of this formula and put them higher, and DFT didn't calculate them, so one may still be lower."]}, "run_times": {"this_property": ["Choice of a supercell: 2 s on 16 vCPUs (AMD EPYC).", "r²SCAN single point (16 atoms, 576 k-points): 17 s on 16 vCPUs (AMD EPYC).", "r²SCAN single point, 8 runs: from 11 s (16 atoms, 576 k-points) to 4.5 min (64 atoms, 144 k-points) on 16 vCPUs (AMD EPYC), summing to 15 min.", "r²SCAN relaxation in a fixed cell, 9 runs (64 atoms, 3×3×3 k-mesh): from 61 s (4 steps) to 2.9 min (9 steps) on 16 vCPUs, summing to 15 min.", "Together these used 8.3 vCPU-hours.", "Its runs, timed or not, include those on the perfect crystal, but not any shared ones behind its elements' energies and its competing phases."]}}